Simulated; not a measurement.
{"formula": "BaCu3Ga2", "space_group": "Cmcm", "property": "optical response and colour of a metal", "method": {"name": "r²SCAN", "program": "dft", "known_error": "In our tests on 21 metals, its reflectance near 633 nm missed the measured one by 4 percentage points in the median, but by 19 to 28 in copper, TiN and AuAl₂, and in an earlier test by 38 in VN."}, "notes": ["The spectrum is that of independent particles, without local fields or spin–orbit coupling. The free electrons' damping isn't calculated, but taken as 0.1 eV. The transitions between bands are smeared by 0.1 eV, and their lifetimes, which would smooth peaks and dips, are left out.", "A reflectance is a flat surface's at normal incidence, and the colour is that of its mirror reflection in daylight. They and ε are means over polarisations. The film is free-standing and has that mean ε, and the sunlight is AM1.5G. The sphere is far smaller than the wavelength, and a value for a range is a mean over photon energy.", "r²SCAN puts the filled d bands of Cu too high, so any transitions from them begin too low, in a true metal by some tenths of an eV.", "The lowest plasmon is taken as the first energy at which ε₁ rises through zero with an ε₂ under 2, or under 5 if that zero is sharp. The strongest peak of energy loss can lie far higher. Over 8 eV ε₁ often grazes zero, so the plasmon can be many eV wide, and another zero could have counted. Its energy hasn't been tested against measurement."], "structure": {"cell": {"a": 10.485, "b": 7.993, "c": 5.266}, "sites": [["Ba", "4c", 0, 0.1679, 0.25], ["Cu", "4c", 0, 0.578, 0.25], ["Cu", "8g", 0.1999, 0.7703, 0.25], ["Ga", "8e", 0.302, 0, 0]], "relaxed_in": "r²SCAN", "starting_structure": "a calculated one from the Alexandria database"}, "values": {"unscreened_plasma_energy_of_free_electrons_eV": 3.35, "least_unscreened_plasma_energy_over_polarisations_eV": 2.81, "polarisation_of_plasmon_and_onset": "along c", "lowest_plasmon_eV": 11.54, "interband_onset_eV": null, "reflectance_percent": {"450 nm": 50, "550 nm": 54, "633 nm": 57, "650 nm": 58}, "permittivity_at_633_nm": {"ε1": -4.3, "ε2": 17}, "interband_ε2": {"0.5 eV": 84, "0.75 eV": 48, "1 eV": 36, "1.25 eV": 28, "1.5 eV": 23, "2 eV": 17, "3 eV": 13, "5 eV": 5.4}, "plasmonic_quality_−ε1/ε2_at_633_nm": 0.25, "colour_CIELAB": {"L*": 78, "a*": 2, "b*": 3, "C*": 4}, "sunlight_absorbed_by_an_opaque_piece_percent": 41, "daylight_through_a_10_nm_film_percent": 29, "width_of_hyperbolic_range_eV": 0.0, "absorption_of_a_small_sphere_in_water_um2_per_um3": {"400 to 700 nm": 18, "700 to 1350 nm": 5.4}, "mean_interband_ε2_from_800_to_2500_nm": 41}, "ground_state": {"method": "r²SCAN", "program": "dft", "energy_above_hull_meV_per_atom": 42, "magnetic_order": "none"}, "notes_on_the_results": {"notes": ["The free electrons' plasma energy is 3.35 eV (2.8 along a, 3.1 along b and 4.1 along c). The plasmon is given for light polarised along c, where the crystal conducts best. With the transitions between bands, the lowest plasmon lies at 11.54 eV, where that polarisation's ε₁ rises through zero and ε₂, with the free electrons' part, is 0.83.", "For light polarised along c, the ε₂ of the transitions between bands is already over 1 at 0.3 eV, the lowest energy that is looked at, so no onset is given. A clear window, in which it stays under 1 just above the plasmon, is looked for only where the plasmon lies under 5 eV.", "At 633 nm, by axis, ε is 0.33 + 18i along a, −5.2 + 17i along b and −7.9 + 16i along c. Depending on the polarisation, it reflects 52% along a, 58% along b and 62% along c, a contrast of 10 points.", "The absorption of a small sphere of it in water has no strong, clear peak between 0.5 and 5 eV, but rises to 95 μm² per μm³ by 5 eV. The sphere's plasmon needs ε₁ near −3.5 and a small ε₂.", "From 0.81 eV to 2.14 eV, ε₁ is negative for one polarisation and positive for another, and that is the widest of several such stretches. But to count as hyperbolic it has to be larger in size than ε₂ in both, and no such range is 0.05 eV wide. Within that stretch it comes nearest at 0.96 eV, where ε is 3.1 + 29i along a, −15 + 39i along b and −18 + 47i along c."]}, "run_times": {"this_property": ["r²SCAN single point with independent-particle optics (12 atoms, 288 k-points, 144-point k-mesh for the optics, 169 bands, k·p interpolation between the k-points): 1.8 min on 4 vCPUs (AMD EPYC)."]}}